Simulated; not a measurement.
{"formula": "CaPdSi", "space_group": "P2_1/c", "property": "phonon-limited electrical resistivity", "method": {"name": "Harmonic phonons and their coupling to the electrons by linear response in r²SCAN, without spin–orbit coupling, and then the Boltzmann equation, whose result our own script scales to the converged plasma energy", "program": "dft", "known_error": "In our tests it gave 0.35 to 1.6 times the measured resistivities of 37 compounds, and typically 0.85 times."}, "notes": ["The mesh of phonons stands for a supercell 12 Å wide. The electrons' smearing of 0.4 eV, with which the phonons were calculated, can hide a weak charge-density wave. For the sums over the Fermi surface, the phonons and their coupling were interpolated onto a much denser mesh.", "The resistivity that is given without an axis is the inverse of the conductivity's mean over directions, the mean free path is a mean too, and the plasma energy a root mean square.", "In our tests on 20 superconductors, λ in r²SCAN was typically 1.5 times the value inferred from experiment."], "caution": "The crystal's structure or ground state is in some doubt; see the notes after the results.", "structure": {"cell": {"a": 5.883, "b": 5.752, "c": 7.767, "beta": 116.54}, "sites": [["Ca", "4e", 0.2038, 0.1284, 0.3845], ["Pd", "4e", 0.3862, 0.6121, 0.3119], ["Si", "4e", 0.2184, 0.6191, 0.5464]], "relaxed_in": "r²SCAN", "starting_structure": "a calculated one from the Materials Project"}, "values": {"resistivity_300K_microohm_cm": 68, "principal_resistivity_300K_microohm_cm": [54, 72, 83], "directions_of_principal_resistivity": ["at 12° to a", "along b", "at 39° to c"], "resistivity_rise_300K_percent_per_K": 0.36, "resistivity_77K_microohm_cm": 11, "resistivity_of_8nm_wire_along_best_of_three_axes_300K_microohm_cm": 84, "current_weighted_mean_free_path_300K_nm": 4.8, "drude_lifetime_300K_fs": 8.6, "electronic_thermal_conductivity_by_wiedemann_franz_300K_W_per_m_K": 11, "plasma_energy_eV": 2.9, "principal_plasma_energy_eV": [2.5, 2.9, 3.2], "directions_of_principal_plasma_energy": ["at 34° to c", "along b", "at 8° to a"], "root_mean_square_fermi_speed_1e6_m_per_s": 0.41, "states_of_both_spins_at_fermi_level_per_eV_per_atom": 0.38, "electron_phonon_coupling_lambda": 0.53, "transport_electron_phonon_coupling": 0.52, "phonon_energy_below_which_half_of_the_transport_coupling_lies_meV": 13, "phonon_energy_below_which_half_of_the_resistivity_at_77K_lies_meV": 9.9}, "ground_state": {"method": "r²SCAN", "program": "dft", "energy_above_hull_meV_per_atom": 7, "magnetic_order": "none"}, "notes_on_the_results": {"notes": ["In μΩ cm, the resistivity is 1207 times the transport coupling, λ_tr, over the square of the plasma energy in eV, times 0.95 for how fully 300 K excites the phonons, and times 0.95 for the rest: the current favours the states that scatter least, and the bands change within kT of the Fermi level. The rise with temperature and the value at 77 K are by Ziman's formula, which at 77 K lay 10 to 80% above the full Boltzmann equation in our tests.", "The wire is a square one along a, the best of three directions at right angles, whose walls scatter every electron diffusely. Wires in other directions may differ: in our two tests on cubic metals, they gave up to 7% more in NiAl, and about twice as much in ReO₃.", "The mean free path isn't scaled to the converged plasma energy, and its convergence with the mesh for the Fermi surface wasn't checked. With an eighth of the points on the mesh for the Fermi surface, the resistivity comes out 5% higher, and changes by up to 6% along single directions, and the wire's differs by 1%. That is usually mostly the coarser mesh's own error, and no error bar. The full mesh's density of states is within 3% of the converged one. The phonons' own mesh wasn't refined. At q = (0, 0, 0.5), q = (0, 0.5, 0), q = (0.5, 0, 0), q = (0.5, 0, −0.5), q = (0.5, 0.5, 0) and q = (0.5, 0.5, −0.5) in the reciprocal axes of the cell that is given, where a distortion would double the primitive cell, the phonons are merely interpolated, so an instability there could be missed.", "The remaining notes are on the crystal's structure and ground state.", "Learned potentials relaxed some other structures of this formula and put them higher, and DFT didn't calculate them, so one may still be lower."]}, "run_times": {"this_property": ["r²SCAN single point, 2 runs (12 atoms): 8 s (36 k-points) and 22 s (392 k-points) on 4 vCPUs.", "r²SCAN relaxation (12 atoms, 160 k-points, 3 steps): 20 s on 4 vCPUs (Intel Xeon 6975P-C).", "r²SCAN DFPT electron–phonon coupling with its ground state, Boltzmann resistivity and Eliashberg equations (12 atoms, 162 k-points, 6-point q-mesh, 3,072-point fine k- and q-mesh): 42 min on 60 vCPUs (AMD EPYC).", "Together these used 42 vCPU-hours."]}}